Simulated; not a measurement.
{"formula": "BaNi5Si2", "space_group": "Immm", "property": "optical response and colour of a metal", "method": {"name": "r²SCAN", "program": "dft", "known_error": "In our tests on 21 metals, its reflectance near 633 nm missed the measured one by 4 percentage points in the median, but by 19 to 28 in copper, TiN and AuAl₂, and in an earlier test by 38 in VN."}, "notes": ["The spectrum is that of independent particles, without local fields or spin–orbit coupling. The free electrons' damping isn't calculated, but taken as 0.1 eV. The transitions between bands are smeared by 0.1 eV, and their lifetimes, which would smooth peaks and dips, are left out.", "A reflectance is a flat surface's at normal incidence, and the colour is that of its mirror reflection in daylight. They and ε are means over polarisations. The film is free-standing and has that mean ε, and the sunlight is AM1.5G. The sphere is far smaller than the wavelength, and a value for a range is a mean over photon energy.", "The lowest plasmon is taken as the first energy at which ε₁ rises through zero with an ε₂ under 2, or under 5 if that zero is sharp. The strongest peak of energy loss can lie far higher. Over 8 eV ε₁ often grazes zero, so the plasmon can be many eV wide, and another zero could have counted. Its energy hasn't been tested against measurement."], "structure": {"cell": {"a": 3.688, "b": 6.575, "c": 9.887}, "sites": [["Ba", "2a", 0, 0, 0], ["Ni", "2d", 0.5, 0, 0.5], ["Ni", "8l", 0, 0.1853, 0.3312], ["Si", "4j", 0.5, 0, 0.273]], "relaxed_in": "r²SCAN", "starting_structure": "a guess, made by putting other elements into a known structure and scaling its cell"}, "values": {"unscreened_plasma_energy_of_free_electrons_eV": 3.5, "least_unscreened_plasma_energy_over_polarisations_eV": 2.82, "polarisation_of_plasmon_and_onset": "along b", "lowest_plasmon_eV": 12.83, "interband_onset_eV": null, "reflectance_percent": {"450 nm": 50, "550 nm": 55, "633 nm": 59, "650 nm": 60}, "permittivity_at_633_nm": {"ε1": -5.7, "ε2": 18}, "interband_ε2": {"0.5 eV": 58, "0.75 eV": 40, "1 eV": 31, "1.25 eV": 31, "1.5 eV": 26, "2 eV": 18, "3 eV": 11, "5 eV": 4.8}, "plasmonic_quality_−ε1/ε2_at_633_nm": 0.31, "colour_CIELAB": {"L*": 79, "a*": 1, "b*": 6, "C*": 6}, "sunlight_absorbed_by_an_opaque_piece_percent": 41, "daylight_through_a_10_nm_film_percent": 29, "width_of_hyperbolic_range_eV": 0.0, "absorption_of_a_small_sphere_in_water_um2_per_um3": {"400 to 700 nm": 21, "700 to 1350 nm": 5.2}, "mean_interband_ε2_from_800_to_2500_nm": 35}, "ground_state": {"method": "r²SCAN", "program": "dft", "energy_above_hull_meV_per_atom": 136, "magnetic_order": "none"}, "notes_on_the_results": {"notes": ["The free electrons' plasma energy is 3.50 eV (3.3 along a, 4.2 along b and 2.8 along c). The plasmon is given for light polarised along b, where the crystal conducts best. That polarisation's ε₁ first rises through zero at 4.53 eV, but with an ε₂ of 5.1 that is too damped to count as a plasmon. The lowest zero that is sharp, or has little loss, is the plasmon at 12.83 eV.", "Up to 8 eV, the mean ε₂ of the transitions between bands has a local peak of 5.8 at 5.6 eV. For light polarised along b, the ε₂ of the transitions between bands is already over 1 at 0.3 eV, the lowest energy that is looked at, so no onset is given. A clear window, in which it stays under 1 just above the plasmon, is looked for only where the plasmon lies under 5 eV.", "At 633 nm, depending on the polarisation, it reflects 58% along a, 63% along b and 58% along c, a contrast of 5 points.", "The absorption of a small sphere of it in water has no strong, clear peak between 0.5 and 5 eV, but rises to 64 μm² per μm³ by 5 eV. The sphere's plasmon needs ε₁ near −3.5 and a small ε₂.", "From 5.62 eV to 7.28 eV, ε₁ is negative for one polarisation and positive for another, and that is the widest of several such stretches. But to count as hyperbolic it has to be larger in size than ε₂ in both, and no such range is 0.05 eV wide. Within that stretch it comes nearest at 6.32 eV, where ε is −0.59 + 4.5i along a, 0.00 + 5.1i along b and 1.2 + 5.9i along c."]}, "run_times": {"this_property": ["r²SCAN single point with independent-particle optics (8 atoms, 540 k-points, 270-point k-mesh for the optics, 122 bands, k·p interpolation between the k-points): 76 s on 4 vCPUs (AMD EPYC)."]}}